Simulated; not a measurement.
{"formula": "Ba2RhIrGa6", "space_group": "C2/m", "property": "Bader charges", "method": {"name": "r²SCAN, with Bader's analysis of the density", "program": "our DFT code", "known_error": "In our tests on over 100 crystals, our DFT code's and VASP's mean charges of an element differed by 0.01 e in the median, and by about 0.3 e at most, in perchlorates, where our DFT code's match a calculation with all the electrons."}, "notes": ["Sites are numbered by element in the order of the structure's list, and are given only where an element's atoms differ by 0.05 e or more.", "A Bader charge is not an oxidation state: in a salt it's usually smaller, and in an alloy it also counts how the atoms share the space.", "Our own script averages the atoms' charges, and gives any maximum of the density on a bond between two like atoms of a non-metal or metalloid to those atoms.", "Electrons between the atoms, as in an electride, count as an atom's unless the density has a maximum there.", "The values leave out spin–orbit coupling."], "structure": {"cell": {"a": 12.12, "b": 6.282, "c": 7.273, "beta": 126.91}, "sites": [["Ba", "4i", 0.2509, 0, 0.8456], ["Rh", "2a", 0, 0, 0], ["Ir", "2d", 0, 0.5, 0.5], ["Ga", "4i", 0.2494, 0, 0.3308], ["Ga", "8j", 0.053, 0.2472, 0.3034]], "relaxed_in": "r²SCAN", "starting_structure": "a calculated one from the Alexandria database"}, "values": {"mean_charges_e": {"Ba": 1.2, "Rh": -1.08, "Ir": -1.42, "Ga": 0.02}, "charges_of_unlike_sites_e": {"Ga1": -0.05, "Ga2": 0.05}, "mean_basin_volumes_Å3": {"Ba": 27.1, "Rh": 22.9, "Ir": 26.1, "Ga": 19.7}}, "ground_state": {"method": "r²SCAN", "program": "our DFT code", "energy_above_hull_meV_per_atom": 15, "magnetic_order": "none"}, "run_times": {"this_property": ["Our DFT code, r²SCAN single point with Bader charges (10 atoms, 384 k-points): 19 s on 16 vCPUs (AMD EPYC)."]}}